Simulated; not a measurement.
{"material": "Ru(0001) on ZnF₂(110) (rutile structure)", "family": "metal films on oxides and halides", "design": {"metal": "Ru(0001)", "substrate": "ZnF2(110)"}, "interface": "Ru(0001) on ZnF₂(110) (rutile structure)", "metal_structure": "hcp", "model": "A clean film on a clean face, at 0 K. It is strained to a common cell with at least six of its atoms to a layer, and never to a smaller one or a multiple of that, even where the two lattices match, so it usually meets the face at many different sites. The work of adhesion is the work to part them, or twice the metal's surface energy if that is less. The contact angle follows from it by the Young–Dupré equation.", "method": "r²SCAN+rVV10 with PAW at 450 eV, in the DFT code. The learned potential PET-MAD searched for the face's reconstruction and the film's placing, and DFT relaxed the lowest that it found, with the ceramic's lower half held and the film's outer layers rigid. There is no dipole correction. Each material's crystal and surface energy, and an insulator's band edges, were calculated once beforehand, and aren't among this design's timed runs.", "check_against_measurements": {"summary": "The work of adhesion was compared with published wetting, mostly read at second hand (Harding 1970, Ogino 1973, Li 1992, Gladkikh 2015, and others). Nearly all is of liquid drops, whose works were divided by 0.78, the median ratio of the liquids' measured tensions to the calculated surface energies. On 46 pairs, changes were 0.73 J/m² off, against 0.84 for predicting none, but changes of substrate alone were no better than predicting none, and Fe, Co and Ni on silica came out about 1 J/m² too low. So the least change is supported only for a change of metal. A single contact angle, fitted to all pairs, does better, at 0.60. Pairs that reacted in the laboratory were left out, though some are allowed here, such as Ti on MgO. The angle was not scored, and the height and the barrier are unchecked. Three pairs that were found later, on Y₂O₃ and BaTiO₃, were missed by 0.4 to 0.6 J/m², and leave those figures nearly as they are. Only 16 of the listed crystals were compared, so the rest are unchecked, as are films of Sb, Bi and compounds.", "properties": {"work of adhesion": {"bar": "missed, with an error in a change of 0.73 J/m² where at most 0.45 was allowed, and 73% of signs right where 80% were needed", "least_change_taken_as_resolved": "0.8 J/m²"}}, "failed": {"a work of adhesion's change between two substrates": "an error in a change of 0.68 J/m², against a bar of 0.45 and 0.60 for predicting no change"}}, "work_of_adhesion_J_per_m2": 0.93, "work_to_part_J_per_m2": 0.93, "work_to_part_before_sides_relax_J_per_m2": 1.45, "work_to_part_by_PET_MAD_J_per_m2": 0.46, "given_back_as_sides_relax_J_per_m2": {"film": 0.03, "ceramic": 0.5}, "contact_angle_degrees": 136, "metal_surface_energy_J_per_m2": 3.24, "ceramic_surface_energy_mean_of_both_faces_J_per_m2": 0.74, "first_layer_above_highest_ceramic_atom_angstrom": 2.0, "first_layer_to_nearest_ceramic_atom": {"Ru–F": {"least_angstrom": 2.09, "mean_angstrom": 2.88, "film_atoms": 10, "film_atoms_near_the_least": 3, "near_means_within_angstrom": 0.35}, "Ru–Zn": {"least_angstrom": 2.89, "mean_angstrom": 3.39, "film_atoms": 10, "film_atoms_near_the_least": 3, "near_means_within_angstrom": 0.35}}, "in_the_top_angstrom_of_a_cell_of_the_bare_face": "1 F", "area_angstrom2": 62.0, "film_principal_strains": [0.0283, -0.0425], "angle_as_laid_between_film_shortest_in_plane_bond_and_face_shortest_repeat_degrees": 14.9, "k_mesh": [4, 3, 1], "electron_barrier_with_HSE06_edges_eV": 1.75, "ceramic_HSE06_gap_on_its_mesh_eV": 6.19, "barrier_range_over_the_middle_atoms_eV": 1.33, "barrier_definition": "The bulk's HSE06 conduction edge, lined up on the electrostatic potential at the slab's middle atoms, less the slab's r²SCAN+rVV10 Fermi level. The range is the span of those atoms' line-ups. That span is between single sites of a thin, relaxed slab, and isn't the mean's error. In 173 test designs the innermost atoms alone moved the mean by at most about 0.25 eV.", "bulk_HSE06_and_r2SCAN_edges_seconds_on_16_CPUs": 20, "crystals": ["ZnF₂ is indexed in P42/mnm, with a = 4.683 Å, c = 3.118 Å, as DFT relaxed it. It started from the Crystallography Open Database's entry 2103615, which PET-MAD relaxed first."], "structure_relaxed_by_PET_MAD": {"cell_angstrom": [[-6.623, 3.118, 0.0], [-6.623, -6.237, 0.0], [0.0, 0.0, 28.699]], "elements": ["F", "F", "F", "F", "F", "F", "F", "F", "F", "Zn", "Zn", "Zn", "Zn", "Zn", "Zn", "F", "F", "F", "F", "F", "F", "F", "F", "F", "F", "F", "F", "Zn", "Zn", "Zn", "Zn", "Zn", "Zn", "F", "F", "F", "F", "F", "F", "F", "F", "F", "F", "F", "F", "Zn", "Zn", "Zn", "Zn", "Zn", "Zn", "F", "F", "F", "Ru", "Ru", "Ru", "Ru", "Ru", "Ru", "Ru", "Ru", "Ru", "Ru", "Ru", "Ru", "Ru", "Ru", "Ru", "Ru", "Ru", "Ru", "Ru", "Ru", "Ru", "Ru", "Ru", "Ru", "Ru", "Ru", "Ru", "Ru", "Ru", "Ru", "Ru", "Ru", "Ru", "Ru", "Ru", "Ru", "Ru", "Ru", "Ru", "Ru"], "positions_angstrom": [[-9.934, -3.122, 5.5], [-3.312, -0.003, 5.5], [-9.934, -0.003, 5.5], [-5.395, -4.679, 6.632], [-5.395, 1.558, 6.632], [-5.395, -1.56, 6.632], [-7.851, -1.56, 6.632], [-7.851, -4.679, 6.632], [-7.851, 1.558, 6.632], [-6.623, -3.12, 6.827], [-6.623, 3.117, 6.827], [-6.623, -0.001, 6.827], [-9.934, -1.562, 6.641], [-3.312, 1.556, 6.641], [-3.312, -1.562, 6.641], [-9.934, -3.12, 8.071], [-3.311, -0.001, 8.071], [-9.934, -0.001, 8.071], [-6.623, -3.119, 8.789], [-0.0, -0.0, 8.789], [-6.623, -0.0, 8.789], [-8.628, -1.559, 10.085], [-8.628, -4.678, 10.085], [-2.005, -1.559, 10.085], [-11.24, -1.559, 10.085], [-4.617, 1.559, 10.085], [-4.617, -1.559, 10.085], [-9.934, -3.118, 10.085], [-3.311, 0.0, 10.085], [-3.311, -3.118, 10.085], [-6.623, -1.559, 10.085], [-6.623, -4.678, 10.085], [-6.623, 1.559, 10.085], [-6.627, -3.109, 11.468], [-6.623, 3.121, 11.481], [-6.618, -0.008, 11.469], [-9.902, -3.139, 12.122], [-3.333, 0.032, 12.116], [-3.309, -3.119, 12.096], [-5.366, -4.656, 13.476], [-5.319, 1.546, 13.551], [-5.327, -1.546, 13.552], [-7.9, -1.564, 13.561], [-7.914, -4.651, 13.564], [-7.865, 1.547, 13.474], [-6.62, -3.102, 13.466], [0.006, 0.006, 13.496], [-6.606, -0.005, 13.47], [-9.941, -1.551, 13.344], [-3.305, 1.567, 13.442], [-3.285, -1.556, 13.329], [-10.109, -3.023, 14.668], [-3.135, -0.084, 14.655], [-3.293, -3.104, 14.629], [-7.887, -1.819, 16.832], [-10.57, -2.476, 16.812], [-11.29, -4.939, 16.863], [-12.595, -0.573, 16.815], [-13.231, -3.063, 16.811], [-13.854, -5.559, 16.814], [-15.16, -1.179, 16.866], [-15.904, -3.642, 16.803], [-9.919, 0.056, 16.791], [-18.573, -4.31, 16.831], [-8.423, -0.34, 18.888], [-11.048, -0.977, 18.872], [-11.728, -3.459, 18.9], [-13.051, 0.896, 18.905], [-13.706, -1.6, 18.911], [-14.387, -4.087, 18.886], [-9.078, -2.838, 18.908], [-16.357, -2.228, 18.91], [-17.008, -4.725, 18.877], [-12.397, -5.963, 18.914], [-7.946, -1.809, 21.071], [-10.596, -2.433, 21.071], [-11.258, -4.928, 21.071], [-12.582, -0.562, 21.071], [-13.244, -3.056, 21.071], [-13.907, -5.551, 21.071], [-15.231, -1.186, 21.071], [-15.894, -3.68, 21.071], [-9.933, 0.062, 21.071], [-18.543, -4.304, 21.071], [-8.388, -0.354, 23.199], [-11.037, -0.978, 23.199], [-11.699, -3.472, 23.199], [-13.024, 0.893, 23.199], [-13.686, -1.601, 23.199], [-14.348, -4.096, 23.199], [-9.05, -2.849, 23.199], [-16.335, -2.225, 23.199], [-16.997, -4.72, 23.199], [-12.362, -5.967, 23.199]]}, "structure_relaxed_by_DFT": {"cell_angstrom": [[-6.623, 3.118, 0.0], [-6.623, -6.237, 0.0], [0.0, 0.0, 28.699]], "elements": ["F", "F", "F", "F", "F", "F", "F", "F", "F", "Zn", "Zn", "Zn", "Zn", "Zn", "Zn", "F", "F", "F", "F", "F", "F", "F", "F", "F", "F", "F", "F", "Zn", "Zn", "Zn", "Zn", "Zn", "Zn", "F", "F", "F", "F", "F", "F", "F", "F", "F", "F", "F", "F", "Zn", "Zn", "Zn", "Zn", "Zn", "Zn", "F", "F", "F", "Ru", "Ru", "Ru", "Ru", "Ru", "Ru", "Ru", "Ru", "Ru", "Ru", "Ru", "Ru", "Ru", "Ru", "Ru", "Ru", "Ru", "Ru", "Ru", "Ru", "Ru", "Ru", "Ru", "Ru", "Ru", "Ru", "Ru", "Ru", "Ru", "Ru", "Ru", "Ru", "Ru", "Ru", "Ru", "Ru", "Ru", "Ru", "Ru", "Ru"], "positions_angstrom": [[-9.934, -3.122, 5.5], [-3.312, -0.003, 5.5], [-9.934, -0.003, 5.5], [-5.395, -4.679, 6.632], [-5.395, 1.558, 6.632], [-5.395, -1.56, 6.632], [-7.851, -1.56, 6.632], [-7.851, -4.679, 6.632], [-7.851, 1.558, 6.632], [-6.623, -3.12, 6.827], [-6.623, 3.117, 6.827], [-6.623, -0.001, 6.827], [-9.934, -1.562, 6.641], [-3.312, 1.556, 6.641], [-3.312, -1.562, 6.641], [-9.934, -3.12, 8.071], [-3.311, -0.001, 8.071], [-9.934, -0.001, 8.071], [-6.623, -3.119, 8.789], [-0.0, -0.0, 8.789], [-6.623, -0.0, 8.789], [-8.628, -1.559, 10.085], [-8.628, -4.678, 10.085], [-2.005, -1.559, 10.085], [-11.24, -1.559, 10.085], [-4.617, 1.559, 10.085], [-4.617, -1.559, 10.085], [-9.934, -3.118, 10.085], [-3.311, 0.0, 10.085], [-3.311, -3.118, 10.085], [-6.623, -1.559, 10.085], [-6.623, -4.678, 10.085], [-6.623, 1.559, 10.085], [-6.628, -3.109, 11.439], [-6.62, 3.12, 11.457], [-6.614, -0.014, 11.443], [-9.91, -3.138, 12.043], [-3.326, 0.016, 12.038], [-3.312, -3.128, 12.024], [-5.332, -4.661, 13.358], [-5.287, 1.527, 13.45], [-5.304, -1.548, 13.463], [-7.932, -1.581, 13.466], [-7.946, -4.65, 13.456], [-7.899, 1.54, 13.346], [-6.61, -3.118, 13.588], [0.006, -0.005, 13.646], [-6.626, -0.005, 13.607], [-9.946, -1.566, 13.242], [-3.306, 1.554, 13.299], [-3.288, -1.565, 13.225], [-10.05, -3.064, 14.564], [-3.19, -0.074, 14.544], [-3.285, -3.116, 14.501], [-7.878, -1.81, 16.545], [-10.58, -2.471, 16.594], [-11.291, -4.941, 16.6], [-12.6, -0.587, 16.546], [-13.233, -3.072, 16.534], [-13.849, -5.559, 16.531], [-15.17, -1.174, 16.589], [-15.891, -3.65, 16.586], [-9.923, 0.053, 16.59], [-18.57, -4.329, 16.558], [-8.41, -0.346, 18.624], [-11.074, -0.98, 18.622], [-11.753, -3.468, 18.621], [-13.06, 0.893, 18.603], [-13.72, -1.6, 18.624], [-14.379, -4.09, 18.628], [-9.071, -2.837, 18.631], [-16.358, -2.216, 18.637], [-17.026, -4.717, 18.625], [-12.413, -5.969, 18.611], [-7.953, -1.808, 20.765], [-10.602, -2.432, 20.765], [-11.264, -4.927, 20.765], [-12.589, -0.561, 20.765], [-13.251, -3.056, 20.765], [-13.914, -5.55, 20.765], [-15.238, -1.185, 20.765], [-15.9, -3.68, 20.765], [-9.94, 0.063, 20.765], [-18.549, -4.303, 20.765], [-8.395, -0.353, 22.893], [-11.044, -0.977, 22.893], [-11.706, -3.472, 22.893], [-13.031, 0.894, 22.893], [-13.693, -1.601, 22.893], [-14.355, -4.095, 22.893], [-9.057, -2.848, 22.893], [-16.342, -2.224, 22.893], [-17.004, -4.719, 22.893], [-12.368, -5.966, 22.893]]}, "run_times": ["search of a film's placings with PET-MAD (94 atoms): 46 s on 16 vCPUs (Intel Xeon).", "r²SCAN+rVV10 relaxation of a slab, 5 runs (40 to 94 atoms): 25 to 214 s each on 16 vCPUs (AMD EPYC).", "r²SCAN+rVV10 levels of a slab (94 atoms): 48 s on 16 vCPUs (AMD EPYC)."]}